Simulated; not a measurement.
{"formula": "Ca2Nb3Ge4", "space_group": "P2_1/c", "property": "electric field gradients and quadrupole couplings", "method": {"name": "r²SCAN", "program": "dft", "known_error": "In our tests on 74 crystals, 83 quadrupole couplings of various elements lay typically 10% from the measured ones, and within 25% four times in five, though small ones can be far off."}, "notes": ["The gradients are for atoms at rest. Vzz is the tensor's principal value of largest size. A coupling is the size of eQVzz/h, for the isotope's tabulated quadrupole moment Q (Stone, IAEA, INDC(NDS)-0833, 2021). A site's number counts its element's sites in the structure's order."], "caution": "Some of these results are doubtful; see the notes after them.", "structure": {"cell": {"a": 7.21, "b": 7.203, "c": 7.029, "beta": 108.97}, "sites": [["Ca", "4e", 0.3197, 0.1653, 0.4413], ["Nb", "2a", 0, 0, 0], ["Nb", "4e", 0.2371, 0.6793, 0.2489], ["Ge", "4e", 0.012, 0.1316, 0.6353], ["Ge", "4e", 0.4124, 0.5386, 0.6315]], "relaxed_in": "r²SCAN", "starting_structure": "a calculated one from the Alexandria database"}, "values": {"sites": {"Ca": {"Vzz_1e21_V_per_m2": 1.45, "asymmetry": 0.68, "isotope": "43Ca", "quadrupole_coupling_size_MHz": 1.43, "highest_NQR_line_MHz": 0.291}, "Nb1": {"Vzz_1e21_V_per_m2": 6.49, "asymmetry": 0.74, "Vzz_axis": "at 84° to its shortest bond (to Ge)", "isotope": "93Nb", "quadrupole_coupling_size_MHz": 50.2, "highest_NQR_line_MHz": 7.98}, "Nb2": {"Vzz_1e21_V_per_m2": 2.37, "asymmetry": 0.85, "Vzz_axis": "at 40° to its shortest bond (to Ge)", "isotope": "93Nb", "quadrupole_coupling_size_MHz": 18.4, "highest_NQR_line_MHz": 2.87}, "Ge1": {"Vzz_1e21_V_per_m2": 9.67, "asymmetry": 0.42, "isotope": "73Ge", "quadrupole_coupling_size_MHz": 45.8, "highest_NQR_line_MHz": 7.53}, "Ge2": {"Vzz_1e21_V_per_m2": 7.39, "asymmetry": 0.77, "isotope": "73Ge", "quadrupole_coupling_size_MHz": 35.0, "highest_NQR_line_MHz": 5.55}}}, "ground_state": {"method": "r²SCAN", "program": "dft", "energy_above_hull_meV_per_atom": 65, "magnetic_order": "none"}, "notes_on_the_results": {"notes": ["By Löwdin's projections, Nb1's d orbitals hold 4.28 electrons, and dxy + dx²−y² − (dxz + dyz)/2 − dz² is +0.05, with z along the axis of Vzz; Nb2's d orbitals hold 4.33 electrons, and dxy + dx²−y² − (dxz + dyz)/2 − dz² is −0.03, with z along the axis of Vzz. These counts move charge from anions to cations, so they compare only between sites with like neighbours, and to about 0.03 electron. A positive imbalance makes Vzz more positive, but uneven p orbitals, which aren't counted, often outweigh it.", "At Ca, Ge1 and Ge2, a coarser mesh of k-points may change the gradient by up to a quarter, or by 0.04 × 10²¹ V/m² where it is small.", "Where the asymmetry is near 1, Vzz's sign and axis say little."]}, "run_times": {"this_property": ["r²SCAN single point with electric field gradients, 2 runs (18 atoms): 36 s (280 k-points) and 98 s (560 k-points) on 16 vCPUs (Intel Xeon).", "r²SCAN single point (18 atoms, 280 k-points): 46 s on 16 vCPUs (Intel Xeon).", "Together these used 48 vCPU-minutes."]}}